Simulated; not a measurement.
{"material": "amorphous Zr₅₄Ti₂₄Ni₂₂", "nominal_atomic_percent": {"Ni": 22.0, "Ti": 24.0, "Zr": 54.0}, "how_its_cells_were_made": "The learned potential PET-MAD-S 1.6 cooled 6 melts of about 100 atoms (starting temperature 1700 to 2100 K) at 13 to 17 K/ps, with its pressure corrected to DFT's, to 45% of their starting temperature, and then to 300 K in a few ps. VASP, in r²SCAN at one k-point, without spin, then relaxed each glass's atoms and volume at 0 K. So fast a quench leaves more disorder than a real glass has, and the composition may really crystallise or unmix.", "cell": "Number 6 of 6. One cell's values scatter about the glass's.", "atoms_in_the_cell": {"Ni": 22, "Ti": 24, "Zr": 54}, "structure": {"method": "A learned potential's quench, relaxed in r²SCAN by VASP.", "cubic_cell_side_angstrom": 12.36, "positions_angstrom": {"Ni": [[10.0, 3.72, 4.86], [0.1, 3.3, 9.54], [8.26, 8.39, 4.21], [0.52, 8.35, 2.36], [12.08, 11.8, 7.93], [8.85, 0.94, 1.74], [3.44, 4.06, 7.51], [5.09, 1.59, 1.82], [0.41, 11.78, 0.45], [2.24, 3.67, 3.41], [9.79, 2.47, 9.26], [9.54, 7.4, 8.41], [2.76, 0.1, 6.48], [3.34, 0.74, 10.34], [1.88, 7.3, 7.17], [7.63, 11.11, 7.65], [9.24, 5.27, 0.43], [12.17, 2.44, 3.94], [11.29, 9.98, 6.01], [2.86, 5.96, 9.68], [1.06, 10.15, 4.11], [8.06, 9.15, 9.46]], "Ti": [[8.18, 10.87, 2.18], [2.85, 3.53, 9.94], [6.82, 0.38, 3.28], [1.25, 7.86, 4.82], [5.66, 9.56, 8.72], [1.94, 10.26, 1.61], [7.44, 1.81, 9.06], [4.67, 7.67, 0.77], [6.68, 8.31, 2.43], [8.94, 1.54, 11.68], [5.37, 11.62, 6.7], [2.28, 7.82, 12.08], [1.22, 5.18, 11.6], [3.47, 0.29, 0.46], [3.23, 3.09, 1.23], [0.51, 3.72, 1.64], [11.26, 1.12, 1.07], [8.37, 11.62, 9.88], [6.16, 10.21, 4.48], [5.71, 12.22, 9.51], [3.97, 5.27, 12.05], [3.38, 11.3, 8.52], [8.48, 3.41, 7.08], [7.5, 6.09, 8.3]], "Zr": [[4.21, 10.27, 11.36], [12.22, 5.1, 4.45], [1.53, 0.94, 2.65], [1.12, 4.95, 7.78], [10.84, 8.1, 4.08], [0.14, 12.33, 5.41], [1.08, 9.84, 7.22], [10.45, 4.97, 8.69], [1.27, 1.81, 11.69], [4.68, 6.68, 7.59], [5.82, 4.28, 6.19], [5.05, 4.98, 2.56], [6.66, 0.03, 12.35], [11.05, 3.68, 11.61], [3.34, 11.44, 4.27], [3.59, 8.43, 3.29], [5.03, 10.77, 1.88], [2.84, 8.56, 9.31], [10.15, 3.52, 2.25], [1.35, 1.33, 8.49], [6.86, 6.13, 0.22], [5.53, 4.35, 9.25], [3.13, 5.59, 5.09], [11.37, 10.89, 2.67], [9.49, 7.31, 10.99], [4.51, 2.06, 4.27], [11.21, 0.54, 10.21], [5.5, 7.32, 10.36], [4.45, 1.8, 7.82], [9.08, 10.8, 4.98], [7.83, 8.69, 6.8], [9.88, 1.16, 4.19], [5.98, 6.95, 4.78], [2.1, 6.15, 2.08], [5.22, 2.43, 11.3], [8.13, 4.27, 10.56], [8.41, 5.87, 2.88], [7.16, 1.15, 6.06], [7.15, 9.37, 11.9], [11.52, 7.3, 6.88], [8.91, 5.83, 5.82], [9.77, 10.97, 12.12], [10.62, 9.79, 8.96], [9.74, 0.29, 7.38], [7.42, 3.19, 4.01], [11.58, 6.28, 1.12], [1.95, 2.6, 5.71], [1.26, 11.02, 10.52], [11.46, 2.72, 6.78], [12.08, 9.02, 12.17], [7.2, 3.1, 1.16], [3.95, 9.15, 6.2], [0.08, 7.24, 9.73], [9.54, 8.47, 1.47]]}}, "density": {"method": "The volume that VASP's r²SCAN gave after the learned potential's quench.", "known_error": "Against 31 measured amorphous metals it was 3% high on average, and its root-mean-square error in a change was 9%.", "g_per_cm3": 6.48}, "resistivity": {"method": "Calculated by the Kubo–Greenwood formula, in r²SCAN without spin, by our plane-wave PAW DFT code, at 500 eV on a shifted 3×3×3 mesh. The formula's delta function is broadened to a half-width of 0.1 eV at 1/e of its height. The conductivity is averaged over the axes. The structure is VASP's relaxed one, with no thermal motion, so the temperature enters only by the Fermi function. Spin–orbit coupling, localisation beyond the cell, and a real sample's impurities, voids and surfaces are left out.", "known_error": "It narrowly missed our bar on 93 measured amorphous metals with under 40% of Mn, Fe and Co. It was about 10% low on average, and the root-mean-square error of the logarithm was 26% (32% among films), against 53% for one constant. By a split made afterwards, the 71 that are based on transition metals give 21% against 28%, with 83% of clearly different pairs in the right order, where our bar is 85%. All ten that measure over 300 µΩ cm came out at 0.4 to 0.7 of that. Only one of the 93 held nitrogen, and none was a boride or phosphide of an early transition metal.", "at_300_k_microohm_cm": 167.0, "at_other_broadenings_microohm_cm": {"0.05 eV": 166.0, "0.2 eV": 161.0, "0.4 eV": 152.0}, "notes_on_the_results": {"cautions": ["Among the checked alloys that were calculated at 100 to 200 µΩ cm, one constant did as well as this method (22%), so a small difference from another such alloy may not be real."]}}, "density_of_states": {"method": "Our sums over the same levels, in r²SCAN without spin, by our plane-wave PAW DFT code, each broadened by exp(−x²/s²) with s = 0.15 eV, and counting both spins.", "known_error": "It wasn't checked against measurements. A measured Sommerfeld coefficient is larger than the bare one, by the electrons' coupling to vibrations and spins.", "at_the_fermi_level_per_ev_and_atom": 1.1}, "run_times": ["r²SCAN ground state and Kubo–Greenwood sums in our DFT code (100 atoms): 404 s on 16 vCPUs (AMD EPYC)."]}